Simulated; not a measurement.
{"formula": "Mn3Al9Ge", "space_group": "P6_3/mmc", "property": "relaxed structure and formation energy", "method": {"name": "r²SCAN", "program": "dft", "known_error": "On magnetic metals in our tests, it missed measured formation enthalpies by 0.08 eV per atom and volumes by 2% on average. Its competing phases and elements may have used one too. Put on one zero, their energies agreed within 0.13 meV per atom in nine of ten, but about one magnetic run in fifty ended in another state."}, "notes": ["A learned potential took the relaxation's first steps, and DFT finished it. No distortion of lower symmetry was looked for, except any that an order of spins or orbitals brings, so the crystal may be unstable against one.", "The hull is built from a list of measured and predicted phases of these elements, in the same method. Most of those were relaxed by a learned potential and then loosely by DFT, which in a few left the potential's cell as it was.", "In our tests the cohesive energies of 22 transition metals missed by 0.4 eV per atom on average, and a compound carries its elements' errors in proportion.", "The states at the Fermi level are averaged over about 0.1 eV.", "A label such as Al1 counts that element's sites, in the structure's order.", "The formation energy is relative to antiferromagnetic δ-Mn (lower in r²SCAN than its usual form), fcc Al and diamond Ge.", "Our list of phases has no other structure of this formula, so none was compared.", "r²SCAN can give a metal moments that are too large, or that the real one lacks, and can choose the wrong order."], "caution": "Some of these results are doubtful; see the notes after them.", "structure": {"cell": {"a": 7.532, "c": 7.771}, "sites": [["Mn", "6h", 0.1186, 0.2372, 0.25], ["Al", "6h", 0.4587, 0.9174, 0.25], ["Al", "12k", 0.2051, 0.4102, 0.562], ["Ge", "2a", 0, 0, 0]], "relaxed_in": "r²SCAN", "before_relaxation": {"source": "a guess, made by putting other elements into another crystal's structure, and relaxing or resizing it with learned potentials", "space_group": "P6_3/mmc", "cell": {"a": 7.513, "c": 7.747}, "sites": [["Mn", "6h", 0.1196, 0.2392, 0.25], ["Al", "6h", 0.4587, 0.9174, 0.25], ["Al", "12k", 0.2046, 0.4092, 0.5622], ["Ge", "2a", 0, 0, 0]]}}, "values": {"formation_energy_eV_per_atom": -0.172, "energy_above_hull_meV_per_atom": 33, "cohesive_energy_eV_per_atom": 3.7, "band_gap_eV": 0.0, "states_at_fermi_level_per_eV_per_atom": 0.5, "unenhanced_sommerfeld_coefficient_mJ_per_K2_per_mol_of_atoms": 1.17, "density_g_per_cm3": 4.18, "volume_Å3_per_atom": 14.68, "magnetic_order": "antiferromagnetic", "kind_of_order_is_decided_in_this_method": false, "net_moment_μB_per_formula_unit": 0.0, "dimensions_of_bonding": 3, "is_polar": false, "nearest_neighbours_Å": {"Mn–Al": 2.44, "Mn–Ge": 2.48}, "neighbours": {"Mn": "8 Al (2 at 2.44, 2 at 2.67 and 4 at 2.75 Å), 2 Ge at 2.48 Å and 2 Mn at 2.68 Å [icosahedron]", "Al1": "2 Mn at 2.44 Å (169° apart) and 10 Al (4 at 2.78, 2 at 2.83 and 4 at 2.94 Å)", "Al2": "3 Mn (1 at 2.67 and 2 at 2.75 Å), 1 Ge at 2.72 Å and 9 Al at 2.78 to 2.94 Å", "Ge": "6 Mn at 2.48 Å and 6 Al at 2.72 Å [icosahedron]"}, "shortest_distances_of_other_pairs_Å": {"Ge–Ge": 3.89}, "lowest_mixture_of_other_formulas": [{"formula": "Mn3Al10", "space_group": "P6_3/mmc", "share_of_atoms": 0.8, "formation_energy_eV_per_atom": -0.214, "structure_is_from": "the Materials Project"}, {"formula": "Mn3Al5", "space_group": "I4/mmm", "share_of_atoms": 0.123, "formation_energy_eV_per_atom": -0.283, "structure_is_from": "Alexandria"}, {"formula": "Ge", "share_of_atoms": 0.077}], "energy_above_that_mixture_meV_per_atom": 33}, "notes_on_the_results": {"notes": ["The relaxed crystal is itself among the listed phases, one built by analogy with a form of Mn₃Al₉Si.", "The magnetic order is undecided, since the lowest states are too close to rank with confidence."]}, "run_times": {"relaxation_and_ground_state": ["The learned potential PET-OMat, first guess at the structure, which DFT may not use (26 atoms): 13 s on 4 vCPUs (AMD EPYC).", "r²SCAN single point, 2 runs (26 atoms): 17 s (3×3×3 k-mesh, spin-polarised) and 21 s (135 k-points, light settings) on 4 vCPUs (AMD EPYC).", "r²SCAN single point, 25 runs (spin-polarised): from 11 s (26 atoms, 135 k-points, light settings) to 3.1 min (104 atoms, 96 k-points, light settings) on 16 vCPUs, summing to 12 min.", "r²SCAN relaxation, 2 runs (26 atoms, 5×5×5 k-mesh, spin-polarised): 17 s (6 steps) and 26 s (5 steps) on 16 vCPUs (AMD EPYC).", "r²SCAN single point with band energies (26 atoms, 7×7×7 k-mesh, bands at 80 k-points, spin-polarised): 66 s on 16 vCPUs (AMD EPYC).", "Together these used 3.6 vCPU-hours."]}}